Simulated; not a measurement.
{"formula": "Bi4SnS7", "space_group": "P-3m1", "property": "band gap", "method": {"name": "HSE06, without phonons or spin–orbit coupling, but for the values that name the coupling", "program": "our DFT code", "known_error": "In our tests on 56 compounds of Tl, Pb or Bi, HSE06 without spin–orbit coupling missed the measured gap by 0.5 eV on average, and was usually too wide."}, "notes": ["HSE06's band edges were sought on its k-mesh, at points where the ground state's bands lie at or near their edges, and where its own levels pointed to a narrower gap. So a place that symmetry doesn't fix is usually taken from those bands, and is only rough.", "The change that spin–orbit coupling makes to the gap is from HSE06 made self-consistent with it.", "The gap with the coupling is the one to compare with measurement.", "In our tests on 16 gaps under 4 eV, HSE06 with the coupling was 0.2 eV narrower than measured on average, and it can be 1 eV narrower in an ionic crystal.", "Coordinates of k are in the reciprocal axes of the conventional cell.", "The remaining notes are on the crystal's structure and ground state.", "The ground state's two gaps alone don't show whether spin–orbit coupling has inverted the bands."], "caution": "Some of these results are doubtful; see the notes after them.", "structure": {"cell": {"a": 4.027, "c": 22.076}, "sites": [["Bi", "2d", "1/3", "2/3", 0.1619], ["Bi", "2d", "1/3", "2/3", 0.4158], ["Sn", "1a", 0, 0, 0], ["S", "1b", 0, 0, 0.5], ["S", "2c", 0, 0, 0.2261], ["S", "2d", "1/3", "2/3", 0.6489], ["S", "2d", "1/3", "2/3", 0.9234]], "relaxed_in": "r²SCAN+rVV10", "starting_structure": "a calculated one, made by putting other elements into a structure from the Materials Project or the Crystallography Open Database and relaxing it with the learned potential PET-OMat"}, "values": {"band_gap_eV": 1.07, "gap_type": "indirect, but nearly direct", "valence_top_at": "near k = (0.32, 0, 0.22)", "conduction_bottom_at": "A", "least_direct_gap_eV": 1.09, "least_direct_gap_at": "A", "band_gap_with_spin_orbit_eV": 0.46, "gap_type_with_spin_orbit": "indirect", "least_direct_gap_with_spin_orbit_eV": 0.52}, "ground_state": {"method": "r²SCAN+rVV10", "program": "our DFT code", "energy_above_hull_meV_per_atom": 42, "band_gap_eV": 0.79, "band_gap_with_spin_orbit_eV": 0.26, "magnetic_order": "none"}, "repeats": [{"of": "relaxation and ground state", "report": ["VASP relaxed Bi₄SnS₇ again in r²SCAN+rVV10, from our DFT code's structure but with its own starting spins, with VASP's own PAW files and energies of the elements. Our DFT code's values are in brackets.", "It has space group P-3m1, with a = 4.030 Å (4.027 Å), c = 22.080 Å (22.076 Å), and no atom shifted by more than 0.004 Å within the cell.", "Formation energy: −0.425 eV per atom (−0.423).", "Volume: 25.89 Å³ per atom (25.83).", "Gap in HSE06: 1.08 eV (1.07).", "Gap in r²SCAN+rVV10: 0.79 eV (0.79).", "For the gap, VASP ran HSE06 on a coarse k-mesh. Its gap is corrected by the change in our DFT code's from that mesh to the ground state's, which is −0.03 eV."], "run_times": {"this_calculation": ["The learned potential PET-OMat, finite-difference Hessian to precondition DFT's relaxation, 2 runs (12 atoms): 8 to 10 s each on 4 vCPUs (AMD EPYC).", "Our DFT code, HSE06 single point with band energies (12 atoms, 16 k-points, bands at 2 k-points): 17 s on 16 vCPUs (AMD EPYC)."]}}], "notes_on_the_results": {"notes": ["In so narrow a gap the coupling may have inverted the bands, which this calculation doesn't check.", "The remaining notes are on the crystal's structure and ground state.", "Another structure of this formula, one built by analogy with a form of SnSb₄S₇, in space group P2_1/m, lies 16 meV per atom below the crystal."]}, "run_times": {"this_property": ["Our DFT code, HSE06 single point with band energies, 2 runs (12 atoms): 25 s (36 k-points, bands at 5 k-points) and 54 s (98 k-points, bands at 6 k-points) on 16 vCPUs (AMD EPYC).", "Our DFT code, HSE06+SOC single point with band energies, 2 runs (12 atoms, 36 k-points, bands at 3 k-points): 2.3 to 2.4 min each on 32 vCPUs (AMD EPYC).", "Together these used 2.8 vCPU-hours."]}}